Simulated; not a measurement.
{"property": "hyperfine couplings of a paramagnetic defect, as ESR and ENDOR would see them", "host": "rutile GeO₂", "formula": "GeO2", "defect": "Ru on a site of Ge", "symbol": "Ru_Ge", "charge": 0, "spin_S": "1", "method": "Every coupling is calculated by DFT, and not measured, in the plane-wave PAW program VASP 6.6.1 (a patched build), with the tensors as in Szász, Hornos, Marsman and Gali (Phys. Rev. B 88, 075202). Each is under its method's name: the screened hybrid HSE06; DD-PBE0, an unscreened hybrid with a share of 1/ε∞ = 0.249 of exact exchange (with ε∞ from r²SCAN in our DFT code); the meta-GGA r²SCAN; or the GGA PBEsol. With less exact exchange a trapped carrier tends to spread further. The cell has 144 sites, on r²SCAN's lattice from our DFT code, with the Γ point alone, a cutoff of 400 eV and the PAW files Ge_d_GW, O and Ru_sv_GW. The starting structure and the spin came from an earlier search over sites, shapes and spins, in r²SCAN and HSE06 in our DFT code. HSE06 relaxed it at that spin, aiming at forces under 0.05 eV/Å. Each method was then made self-consistent at that one structure and spin, from HSE06's orbitals. The contact term includes VASP's perturbative term for the core's polarisation at O and Ru, which VASP finds with a GGA's potential in every method. It leaves out the frozen core's polarisation at Ge. No zero-field splitting is given, since this method can't give one for spins on heavier atoms or on separate anions. The calculation is scalar-relativistic, with no spin–orbit coupling, and so has no g shift and no orbital term. It has no vibrations either. Nuclear spins, moments and abundances are from EasySpin's table, after Stone (IAEA INDC(NDS)-0658 and 0650).", "lab_check": "For transition-metal guests' own nuclei, the method missed its check against 28 measured couplings: HSE06's median error in a coupling's size was 39%, with 8 within 30%. DD-PBE0's was 39%, r²SCAN's 51% and PBEsol's 48%. Even the 16 d³ and d⁵ ions of V to Fe, which have little orbital moment, were all too small in size in HSE06, by 30 to 57%. The 5 d⁷ and d⁸ ions of Co, Ni and Cu, whose orbital term is left out, were all too large, by 15 to 216%. For nuclei other than transition-metal guests' own, the method passed its check against 73 measured couplings of 45 centres: HSE06's median error in a coupling's size was 7%, with 65 within 30%. DD-PBE0's was 7%, r²SCAN's 10% and PBEsol's 19%. HSE06's median error in 16 measured quadrupole couplings' sizes was 8%, and 58 of 71 centres had the point group of their source's model. Signs weren't checked, and many of the measured values were read from abstracts or from others' tables. Another 8 measured centres have no finished calculation.", "known_error": "In tests in HSE06 on a few centres, the largest coupling of the atom with the most spin changed by up to 7% in a cell twice as large (5 centres, in SiC, AlN, Si₃N₄ and HfO₂), by up to 3% with a higher cutoff and finer grids (9 centres), and by under 1% when relaxed further (10). In the first two of those tests, weaker couplings changed by up to 11% and 6%. All of those were at the Γ point. For five more centres in smaller cells of InGaZnO₄, In₂O₃ and ZnO, three of them at a mean-value point, the higher cutoff and finer grids changed none by over 4%. In narrower gaps the spin reaches further, and the errors are larger: for Se⁺ in Si, in PBEsol, 512 sites on a mesh changed the nearest Si's coupling by about 20%, and a weaker one by over a factor of two. Each PAW file was tested on a few small radicals or free ions, against all-electron X2C in PySCF in the same functional, with the coupling's operator by our own code. Each isotope below has VASP's error in a for the worst test with s-like spin, and for the worst with pure p or d spin, whose a comes from polarisation alone, where there was such a test. Those errors are percentages of the all-electron HSE06 value, and a positive one lies on the side away from zero. With p or d spin, much of r²SCAN's and PBEsol's difference from HSE06 in a is this error in the core's treatment, so b and the atoms' spins compare the functionals more fairly. The field gradients weren't tested in that way. Quadrupole couplings of B, Zn, Ga, Ge and In may be somewhat off. Searching 47 defects again, with three times the random moves, found a state that was over 0.1 eV lower at 5 of their 154 stable charges (3%), all in oxides.", "definitions": "Couplings are for H = S·A·I, with the state's whole spin S, and include the sign of the isotope's magnetic moment. The isotropic part a is the contact term. The axial part b is half of the dipolar principal value of largest size, so an axial tensor has a + 2b along its axis and a − b across it. At g = 2, 28.0 MHz splits a line by 1 mT. Vzz is the electric field gradient's principal value of largest size, and η is |Vxx − Vyy|/|Vzz|. In the methods other than HSE06, b and Vzz are from the principal values whose axes lie nearest to HSE06's. An atom's spin is the net spin, in electrons, of all the space that is nearer to it than to any other atom, so a vacancy's is shared among its neighbours. The parts by angular momentum are those within its PAW sphere, which misses much of a diffuse orbital and can take in some of a neighbour's. Places are in Å from the defect's middle. They and the axes are in the Cartesian frame of the primitive cell below. A small v is a vacancy.", "notes": ["Spin lies in the d shell of Ru. Except in high-spin d⁵ and octahedral d³, the missing orbital term can change its couplings by up to a factor of three, or even their sign.", "The quadrupole coupling of Ru may be somewhat off, through its PAW file."], "structure_in_HSE06": {"in_words": "One Ru lies on a 6-fold site of Ge, with 6 O at 1.95 Å.", "atoms_as_element_x_y_z_spin": ["Ru 0.00 0.00 0.00 1.50", "O 1.38 1.38 0.00 0.08", "O -1.38 -1.38 0.00 0.08", "O 0.87 -0.87 1.52 0.07", "O -0.87 0.87 1.52 0.07", "O -0.87 0.87 -1.52 0.07", "O 0.87 -0.87 -1.52 0.07"]}, "spin_on_all_atoms_by_element": {"HSE06": {"Ge": 0.0, "O": 0.49, "Ru": 1.5}, "DD-PBE0": {"Ge": 0.01, "O": 0.49, "Ru": 1.5}, "r²SCAN": {"Ge": 0.0, "O": 0.57, "Ru": 1.43}, "PBEsol": {"Ge": 0.01, "O": 0.67, "Ru": 1.32}}, "isotopes": {"¹⁰¹Ru": {"I": "5/2", "γ/2π_MHz/T": -2.195, "Q_barn": 0.46, "natural_abundance_percent": 17.06, "tests_on_radicals": {"with pure d spin": {"all_electron_a_in_HSE06_MHz": 149, "VASP's_error_percent": {"HSE06": 1, "r²SCAN": 4, "PBEsol": 0}}}}, "¹⁷O": {"I": "5/2", "γ/2π_MHz/T": -5.774, "Q_barn": -0.0256, "natural_abundance_percent": 0.038, "tests_on_radicals": {"with s-like spin": {"all_electron_a_in_HSE06_MHz": -275, "VASP's_error_percent": {"HSE06": 3, "r²SCAN": 15, "PBEsol": 6}}, "with pure p spin": {"all_electron_a_in_HSE06_MHz": -58.8, "VASP's_error_percent": {"HSE06": 5, "r²SCAN": 69, "PBEsol": 19}}, "VASP's_error_in_b_in_HSE06_percent": 2}}, "⁷³Ge": {"I": "9/2", "γ/2π_MHz/T": -1.49, "Q_barn": -0.19, "natural_abundance_percent": 7.73, "tests_on_radicals": {"with s-like spin": {"all_electron_a_in_HSE06_MHz": -209, "VASP's_error_percent": {"HSE06": -3, "r²SCAN": -4, "PBEsol": 0}}, "with pure p spin": {"all_electron_a_in_HSE06_MHz": -60.2, "VASP's_error_percent": {"HSE06": -12, "r²SCAN": -18, "PBEsol": 1}}, "VASP's_error_in_b_in_HSE06_percent": -1}}}, "about_the_shells": "No symmetry was imposed on the runs. The approximate point group has those of the crystal's operations that keep the nearby atoms within 0.07 Å (0.2 Å in a flexible network, if its bonds match), and the main spins and their couplings within 15%, in HSE06 or on a mesh if one was run. Spins and tensors are averaged over it, since the supercell and its k-point often have less symmetry than the defect. Where they split like nuclei by more than that, the group found is too low. A shell is the nuclei of one element that lie about as far from the defect's middle and whose principal values match within about 5% of the largest, by symmetry or by chance. Its values are their mean, and its place, neighbours and axis are those of one of them. Only the defect's own atoms, those with the most spin and the most strongly coupled are given, and none that lies nearly as close to the defect's image in the next cell. The values are for one frozen structure, whose spin can be gathered on fewer atoms than ESR finds. A real centre that hops or tunnels between like distortions shows their average, and one on another of the host's sites may differ.", "approximate_point_group": "D2h", "shells": [{"nucleus": "¹⁰¹Ru", "count": 1, "role": "the defect's own and the one with the most spin in HSE06", "place_Å": "0.00 0.00 0.00", "neighbours": "6 O at 1.95 Å", "spin_on_each_atom": {"HSE06": 1.501, "DD-PBE0": 1.502, "r²SCAN": 1.429, "PBEsol": 1.325}, "spin_in_its_sphere_in_HSE06": {"s": 0.006, "p": 0.004, "d": 1.478, "f": 0.001}, "isotropic_a_MHz": {"HSE06": 79.1, "DD-PBE0": 81.8, "r²SCAN": 79.5, "PBEsol": 51.4}, "core's_part_of_a_in_HSE06_MHz": 21.3, "axial_b_MHz": {"HSE06": -18.9, "DD-PBE0": -18.9, "r²SCAN": -17.1, "PBEsol": -17.0}, "principal_values_in_HSE06_MHz": [98.4, 97.6, 41.3], "axis_of_b_in_HSE06": "0.71 0.71 0.00", "quadrupole_coupling_eQVzz/h_MHz": {"HSE06": 223, "DD-PBE0": 223, "r²SCAN": 204, "PBEsol": 192}, "η_in_HSE06": 0.05}, {"nucleus": "¹⁷O", "count": 4, "place_Å": "0.87 -0.87 1.52", "from_the_nearest_atom_with_the_most_spin_Å": 1.95, "neighbours": "2 Ge at 1.86 to 1.90 Å and 1 Ru at 1.95 Å", "spin_on_each_atom": {"HSE06": 0.075, "DD-PBE0": 0.075, "r²SCAN": 0.085, "PBEsol": 0.099}, "spin_in_its_sphere_in_HSE06": {"s": 0.001, "p": 0.057}, "isotropic_a_MHz": {"HSE06": -3.28, "DD-PBE0": -3.21, "r²SCAN": -5.82, "PBEsol": -1.76}, "core's_part_of_a_in_HSE06_MHz": 5.08, "axial_b_MHz": {"HSE06": -7.21, "DD-PBE0": -7.19, "r²SCAN": -7.66, "PBEsol": -8.28}, "principal_values_in_HSE06_MHz": [-17.7, 4.47, 3.37], "axis_of_b_in_HSE06": "0.71 0.71 0.00", "quadrupole_coupling_eQVzz/h_MHz": {"HSE06": 6.54, "DD-PBE0": 6.53, "r²SCAN": 6.23, "PBEsol": 6.01}, "η_in_HSE06": 0.27}, {"nucleus": "¹⁷O", "count": 2, "place_Å": "-1.38 -1.38 0.00", "from_the_nearest_atom_with_the_most_spin_Å": 1.95, "neighbours": "2 Ge at 1.88 Å and 1 Ru at 1.95 Å", "spin_on_each_atom": {"HSE06": 0.08, "DD-PBE0": 0.08, "r²SCAN": 0.089, "PBEsol": 0.097}, "spin_in_its_sphere_in_HSE06": {"p": 0.049}, "isotropic_a_MHz": {"HSE06": 0.3, "DD-PBE0": 0.31, "r²SCAN": -3.77, "PBEsol": 1.16}, "core's_part_of_a_in_HSE06_MHz": 4.46, "axial_b_MHz": {"HSE06": -4.77, "DD-PBE0": -4.76, "r²SCAN": -5.03, "PBEsol": -5.52}, "principal_values_in_HSE06_MHz": [-9.25, 6.88, 3.26], "axis_of_b_in_HSE06": "0.71 -0.71 0.00", "quadrupole_coupling_eQVzz/h_MHz": {"HSE06": 7.28, "DD-PBE0": 7.27, "r²SCAN": 7.02, "PBEsol": 6.84}, "η_in_HSE06": 0.05}, {"nucleus": "⁷³Ge", "count": 2, "place_Å": "0.00 0.00 2.91", "from_the_nearest_atom_with_the_most_spin_Å": 2.91, "neighbours": "6 O at 1.86 to 1.92 Å", "spin_on_each_atom": {"HSE06": -0.002, "DD-PBE0": -0.002, "r²SCAN": -0.003, "PBEsol": -0.002}, "spin_in_its_sphere_in_HSE06": {"s": -0.002, "p": -0.001}, "isotropic_a_MHz": {"HSE06": 3.07, "DD-PBE0": 3.05, "r²SCAN": 4.7, "PBEsol": 4.58}, "axial_b_MHz": {"HSE06": 0.08, "DD-PBE0": 0.08, "r²SCAN": 0.09, "PBEsol": 0.08}, "principal_values_in_HSE06_MHz": [3.23, 3.07, 2.93], "quadrupole_coupling_eQVzz/h_MHz": {"HSE06": -23.3, "DD-PBE0": -23.3, "r²SCAN": -21.7, "PBEsol": -20.9}, "η_in_HSE06": 0.8}, {"nucleus": "¹⁷O", "count": 4, "place_Å": "1.36 1.36 2.88", "from_the_nearest_atom_with_the_most_spin_Å": 3.46, "neighbours": "3 Ge at 1.87 to 1.92 Å", "spin_on_each_atom": {"HSE06": 0.002, "DD-PBE0": 0.002, "r²SCAN": 0.002, "PBEsol": 0.004}, "spin_in_its_sphere_in_HSE06": {"p": 0.001}, "isotropic_a_MHz": {"HSE06": -1.34, "DD-PBE0": -1.34, "r²SCAN": -1.62, "PBEsol": -2.17}, "core's_part_of_a_in_HSE06_MHz": 0.09, "axial_b_MHz": {"HSE06": -0.33, "DD-PBE0": -0.33, "r²SCAN": -0.34, "PBEsol": -0.35}, "principal_values_in_HSE06_MHz": [-2.0, -1.19, -0.82], "axis_of_b_in_HSE06": "0.34 0.34 0.88", "quadrupole_coupling_eQVzz/h_MHz": {"HSE06": 8.0, "DD-PBE0": 7.99, "r²SCAN": 7.82, "PBEsol": 7.77}, "η_in_HSE06": 0.03}, {"nucleus": "¹⁷O", "count": 8, "place_Å": "-3.55 -0.85 1.44", "from_the_nearest_atom_with_the_most_spin_Å": 3.93, "neighbours": "3 Ge at 1.88 to 1.91 Å", "spin_on_each_atom": {"HSE06": 0.003, "DD-PBE0": 0.003, "r²SCAN": 0.004, "PBEsol": 0.005}, "spin_in_its_sphere_in_HSE06": {"p": 0.002}, "isotropic_a_MHz": {"HSE06": -0.89, "DD-PBE0": -0.89, "r²SCAN": -1.11, "PBEsol": -1.17}, "core's_part_of_a_in_HSE06_MHz": 0.18, "axial_b_MHz": {"HSE06": -0.39, "DD-PBE0": -0.39, "r²SCAN": -0.44, "PBEsol": -0.5}, "principal_values_in_HSE06_MHz": [-1.67, -0.53, -0.49], "axis_of_b_in_HSE06": "0.95 0.06 -0.31", "quadrupole_coupling_eQVzz/h_MHz": {"HSE06": 8.0, "DD-PBE0": 7.99, "r²SCAN": 7.82, "PBEsol": 7.77}, "η_in_HSE06": 0.09}, {"nucleus": "⁷³Ge", "count": 4, "place_Å": "-2.22 -2.22 1.45", "from_the_nearest_atom_with_the_most_spin_Å": 3.46, "neighbours": "6 O at 1.86 to 1.91 Å", "spin_on_each_atom": {"HSE06": 0.003, "DD-PBE0": 0.003, "r²SCAN": 0.003, "PBEsol": 0.003}, "spin_in_its_sphere_in_HSE06": {"s": 0.001, "p": 0.001, "d": 0.001}, "isotropic_a_MHz": {"HSE06": -1.19, "DD-PBE0": -1.19, "r²SCAN": -1.5, "PBEsol": -2.11}, "axial_b_MHz": {"HSE06": -0.16, "DD-PBE0": -0.16, "r²SCAN": -0.16, "PBEsol": -0.16}, "principal_values_in_HSE06_MHz": [-1.51, -1.03, -1.02], "axis_of_b_in_HSE06": "-0.57 -0.57 0.59", "quadrupole_coupling_eQVzz/h_MHz": {"HSE06": 17.8, "DD-PBE0": 17.8, "r²SCAN": 16.6, "PBEsol": 16.3}, "η_in_HSE06": 0.62}, {"nucleus": "⁷³Ge", "count": 4, "place_Å": "2.21 -2.21 1.44", "from_the_nearest_atom_with_the_most_spin_Å": 3.44, "neighbours": "6 O at 1.88 to 1.91 Å", "spin_on_each_atom": {"HSE06": -0.001, "DD-PBE0": -0.001, "r²SCAN": -0.001, "PBEsol": 0.0}, "spin_in_its_sphere_in_HSE06": {"s": -0.001, "p": -0.001}, "isotropic_a_MHz": {"HSE06": 1.02, "DD-PBE0": 1.01, "r²SCAN": 1.47, "PBEsol": 1.49}, "axial_b_MHz": {"HSE06": -0.04, "DD-PBE0": -0.04, "r²SCAN": -0.04, "PBEsol": -0.03}, "principal_values_in_HSE06_MHz": [1.09, 1.03, 0.94], "quadrupole_coupling_eQVzz/h_MHz": {"HSE06": 15.6, "DD-PBE0": 15.7, "r²SCAN": 14.5, "PBEsol": 14.2}, "η_in_HSE06": 0.38}], "agreement_between_methods": {"about": "Each is against HSE06. The overlap is 1 − Σ|s − s′|/Σ(|s| + |s′|) over all atoms, and is 1 where their spins are the same. The counts and the mean are over the shells above that have a principal value of 5 MHz or more in HSE06, and the mean is of the changes' sizes, in the principal value whose axis lies nearest to that of HSE06's largest. DD-PBE0 has nearly HSE06's share of exact exchange in this host, so their agreement is little test.", "DD-PBE0": {"overlap_of_the_atoms'_spins": 1.0, "shells_with_the_same_sign_of_a": "3 of 3", "same_strongest_shell": true, "mean_change_in_the_largest_principal_value_percent": 1}, "r²SCAN": {"overlap_of_the_atoms'_spins": 0.96, "shells_with_the_same_sign_of_a": "2 of 3", "same_strongest_shell": true, "mean_change_in_the_largest_principal_value_percent": 24}, "PBEsol": {"overlap_of_the_atoms'_spins": 0.91, "shells_with_the_same_sign_of_a": "3 of 3", "same_strongest_shell": true, "mean_change_in_the_largest_principal_value_percent": 13}}, "host_crystal": {"space_group": "P4_2/mnm", "primitive_cell_Å": ["0.0000 0.0000 2.8701", "4.4116 0.0000 0.0000", "0.0000 4.4116 0.0000"], "supercell_matrix": [[3, 0, 2], [-3, 2, 0], [-3, 0, 2]], "nearest_image_Å": 12.3}, "run_times": ["a rough start in PBEsol or PBEsol+U, an HSE06 relaxation, and the couplings in HSE06 and then in the three other methods, in VASP (144 atoms): 5,360 s on 16 vCPUs (AMD EPYC)."]}